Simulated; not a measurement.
{"material": "amorphous Hf₈₁Mg₁₉ oxynitride with 39% N", "family": "amorphous high-κ oxides", "design": {"base": "Hf", "second": "Mg", "second_percent": 19, "third": null, "third_percent": 0, "fourth": null, "fourth_percent": 0, "nitrogen": 39}, "nominal_atomic_percent": {"Hf": 32.21, "Mg": 7.56, "N": 23.49, "O": 36.74}, "method": "The learned potential PET-MAD-S 1.6 cooled 6 melts of about 102 atoms (starting temperature 4400 to 4500 K) at 98 to 890 K/ps, with its pressure corrected to DFT's, to 45% of their starting temperature, and then to 300 K in a few ps. r²SCAN+rVV10 then relaxed each glass's atoms and volume at 0 K. Springs kept the hot anions from pairing. So fast a quench leaves more disorder than a real glass has, and the composition may really crystallise or unmix. VASP then calculated the cells in r²SCAN+rVV10 at one k-point, without spin. A cell counts as relaxed if no force is over 0.15 eV/Å. A learned potential proposes how the ions follow a strain or a field, and directions in which it slides are pinned. That can leave one cell's modulus a fifth too high. The moduli are Voigt's averages, an upper bound. Neighbours are counted within 1.32 times the cation's usual distance to its three nearest anions, and their means are over the cations. The mean bond length averages each kind of bond's median. The formation energy is from the elements' crystals and molecules, whose runs had their own cutoff and k-meshes, with no correction. The electrons' responses are plain r²SCAN's. The spectrum is of independent electrons on a finer mesh, with the empty bands raised by HSE06's shift. Tauc's line is fitted where α is 30,000 to 200,000 per cm, and no gap is given where it ends well below the cells' lowest transitions. The index is at 633 nm, from ε∞ in a finite field, with that spectrum's dispersion.", "check_against_measurements": {"summary": "Against measurements on dense films and bulk glasses of oxides and oxynitrides, this method's mean error, and its root-mean-square error in a change, were: density 1% low and 5% (45 cases); Young's modulus 18% low and 21% (29 cases); index 1% high and 3% (34 cases); dielectric constant κ 3% low and 37% (76 cases); Tauc gap 13% low and 23% (31 cases, and 1 with no value). Over amorphous materials of all sorts, they were 1% high and 2% for 50 bond lengths, and 1% high and 13% for 53 coordination numbers. No formation energy or thermal conductivity was compared.", "properties": {"density": {"bar": "met", "least_change_taken_as_resolved": "12%"}, "Young's modulus": {"bar": "missed, with an error in a change of 21% (23% among films), against a bar of 11% and 64% for predicting no change", "least_change_taken_as_resolved": "26%"}, "refractive index": {"bar": "missed, with an error in a change of 4.1% among films, against a bar of 3.5% and 19% for predicting no change", "least_change_taken_as_resolved": "7%"}, "dielectric constant κ": {"bar": "missed, with an error in a change of 37% (45% among films), against a bar of 15% and 90% for predicting no change", "least_change_taken_as_resolved": "57%"}, "Tauc gap": {"bar": "missed, with an error in a change of 23%, against a bar of 9% and 39% for predicting no change", "least_change_taken_as_resolved": "26%"}, "mean bond length": {"bar": "missed, with an error in a change of 2.7% among films, against a bar of 2% and 22% for predicting no change", "least_change_taken_as_resolved": "4%"}, "mean coordination number": {"bar": "missed, with an error in a change of 13% (15% among films), against a bar of 10% and 69% for predicting no change", "least_change_taken_as_resolved": "17%"}}}, "density_g_per_cm3": {"mean": 9.069, "standard_error": 0.048, "cells": 6}, "youngs_modulus_gpa": {"mean": 161.039, "standard_error": 7.959, "cells": 6}, "refractive_index": {"mean": 2.337, "standard_error": 0.006, "cells": 4}, "static_dielectric_constant": {"mean": 22.897, "standard_error": 1.114, "cells": 4}, "tauc_gap_ev": {"mean": 3.514, "standard_error": 0.119, "cells": 4}, "mean_coordination": {"mean": 5.786, "standard_error": 0.051, "cells": 6}, "mean_bond_length_angstrom": {"mean": 2.126, "standard_error": 0.004, "cells": 6}, "formation_energy_ev_per_atom": {"mean": -2.791, "standard_error": 0.01, "cells": 6}, "reuss_lower_bound_on_youngs_modulus_gpa": 142.765, "neighbours": {"Hf": {"N": {"number": 2.665, "median_distance_angstrom": 2.142}, "O": {"number": 3.284, "median_distance_angstrom": 2.125}}, "Mg": {"N": {"number": 1.478, "median_distance_angstrom": 2.182}, "O": {"number": 3.609, "median_distance_angstrom": 2.054}}, "N": {"Hf": {"number": 3.646, "median_distance_angstrom": 2.142}, "Mg": {"number": 0.472, "median_distance_angstrom": 2.182}}, "O": {"Hf": {"number": 2.888, "median_distance_angstrom": 2.125}, "Mg": {"number": 0.741, "median_distance_angstrom": 2.054}}}, "spectrum": {"note": "Near and below the gap it includes the defect states that so fast a quench leaves.", "photon_energy_ev": [2.5, 3.0, 3.5, 4.0, 4.5, 5.0, 5.5, 6.0, 6.5], "epsilon_2": [0.0, 0.003, 0.044, 0.442, 1.544, 2.9, 3.881, 4.695, 5.311]}, "notes_on_the_results": {"remarks": ["3 of the 6 melts showed Bragg peaks at first, and ended amorphous only when cooled again, faster.", "HSE06's highest filled and lowest empty levels at Γ, which may be a defect's, lie 3.69, 3.71, 3.62, 3.25 eV apart in the cells. It puts the six levels on each side of the gap 0.81 eV further apart, on average, than r²SCAN does.", "Tauc's line is fitted to the cells' mean r²SCAN spectrum of independent electrons, raised by that much, where α is 30,000 to 200,000 cm⁻¹. α first reaches 10,000 cm⁻¹ at 3.70 eV and 100,000 cm⁻¹ at 4.40 eV.", "The cells' own indices are 2.324, 2.337, 2.332, 2.354, and those cells' mean density is 9.096 g/cm³."]}, "run_times": ["melt and quench on the learned potential PET-MAD-S 1.6 (with VASP's single points, to correct its pressure), 6 runs (100 to 103 atoms): 3,962 to 7,340 s each on 4 vCPUs (Intel Xeon).", "r²SCAN+rVV10 relaxation in VASP, 6 runs (100 to 103 atoms): 285 to 1,049 s each on 16 vCPUs (AMD EPYC, Intel Xeon).", "r²SCAN response to a field in VASP, 4 runs (101 to 103 atoms): 1,075 to 1,801 s each on 16 vCPUs (AMD EPYC, Intel Xeon).", "r²SCAN+rVV10 force constants in VASP, 4 runs (101 to 103 atoms): 557 to 1,037 s each on 16 vCPUs (AMD EPYC).", "r²SCAN+rVV10 elastic constants in VASP, 6 runs (100 to 103 atoms): 835 to 1,516 s each on 16 vCPUs (AMD EPYC, Intel Xeon).", "HSE06 levels in VASP, 4 runs (101 to 103 atoms): 143 to 312 s each on 16 vCPUs (AMD EPYC, Intel Xeon).", "r²SCAN optical spectrum in VASP, 4 runs (101 to 103 atoms): 625 to 980 s each on 16 vCPUs (AMD EPYC)."]}